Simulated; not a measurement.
{"property": "migration barrier of a dopant or an impurity", "host": "Ga2O3", "host_structure": "β-phase", "guest": "K", "defect": "interstitial K", "charge": 1, "unpaired_electrons": 0, "choice_of_charge": "Only this charge was tried. It needn't be the stable one at a given Fermi level.", "definition": "The highest point of the lowest path that was found on which the guest can travel without end in at least one direction, counted from the defect's lowest form (a form is a relaxed local minimum), at a fixed charge and spin. As for diffusion in equilibrium, the path needn't pass through that form, though a guest that starts there has to get out of it first. The guest may take a host atom's site while that atom stays beside it (within 3.3 Å for the lowest form, unless the path has a lower one, and about 4.5 Å on the way, or 0.3 Å more in the larger cell). It leaves out the energy to form the defect, and any trapping at others.", "method": "Plane-wave PAW DFT in our DFT code, on the host's r²SCAN lattice, with the supercell fixed and all atoms free. Forms were relaxed from many starts and joined by climbing-image elastic bands, in r²SCAN at 420 eV, in 90 sites with one mean-value k-point. The search then went on from its low forms and hops in 240 sites with one mean-value k-point. In all it took 209 relaxations and 173 bands in r²SCAN. r²SCAN's barrier is from single points on the deciding structures, at 520 eV with 2×2×2 k-points. HSE06's adds to each of those the change from r²SCAN to HSE06 in the 90-site cell, where both relaxed the forms and the bands. HSE06 had no search of its own. The barrier has no spin polarisation. Single points at 420 eV, with the searches' k-points, then tested the lowest form and the highest saddle against r²SCAN's triplet and, if that lay under 2.5 eV above, against a start with opposite spins. Warnings about magnetism can come from those. A charged cell has a uniform background, and no correction, which would nearly cancel in a barrier. There is no zero-point, thermal, spin–orbit or added dispersion term.", "known_errors": "Against measured barriers of interstitials, r²SCAN missed 13 in covalent semiconductors, mostly silicon, by 0.11 eV on average (at worst 0.75 too low); 5 of H, Li and He in TiO₂, SnO₂ and In₂O₃ by 0.42 eV on average (at worst 1.15 too low); and 10 loosely measured ones, most in nitrides, by 0.43 eV on average (at worst 1.15 too low). HSE06 did about as well. None was of a halogen or in HfO₂, ZrO₂ or Al₂O₃, and a measured barrier can include trapping or be along a harder direction. The search can miss a lower form or path. A second one, with other random starts and twice the effort, moved 3 of 97 barriers by over 0.1 eV. VASP, on the same structures, came within 0.02 eV of 18 r²SCAN barriers of closed-shell defects in hosts with a gap, on average, and 0.11 at worst.", "migration_barrier_eV": {"r2SCAN": 0.39, "HSE06": 0.42}, "r2SCAN_barrier_is_for_travel": "along [0 1 0]", "directions": {"about": "These are r²SCAN's as relaxed, and those by extent count from form A. Directions and planes are in the conventional cell, and stand for their equivalents, which together may span more dimensions than one path does. All but the lowest had a lighter search, and so are upper bounds.", "r2SCAN_barriers_by_extent_of_travel_eV": {"along [0 1 0]": 0.39, "within the (2 0 1) plane": 2.22, "in all three dimensions": 2.32}}, "path": {"about": "Structures and energies here are r²SCAN's as relaxed, before the final single points, and energies count from form A. A letter stands for all of a form's copies by symmetry, and a hop may be taken either way. Up to five of the lowest forms are listed, with those on the path. Other atoms than those named may lie well off their sites.", "forms": {"A": {"r2SCAN_energy_eV": 0.0, "is": "K 0.8 Å from a site of Ga, with a displaced Ga atom 2.7 Å from it. Nearest to the guest are 3 O at 2.22 to 2.34 Å, 4 O at 2.56 to 2.72 Å and 1 Ga at 2.68 Å."}, "B": {"r2SCAN_energy_eV": 0.05, "is": "K between the sites. Nearest to the guest are 3 O at 2.23 to 2.29 Å, 3 O at 2.55 to 2.65 Å and 3 Ga at 2.63 to 2.71 Å."}, "C": {"r2SCAN_energy_eV": 0.08, "is": "K between the sites. Nearest to the guest are 3 O at 2.18 to 2.31 Å, 2 O at 2.54 Å and 3 Ga at 2.57 to 2.72 Å."}, "D": {"r2SCAN_energy_eV": 0.08, "is": "K between the sites. Nearest to the guest are 1 O at 2.17 Å and 3 O at 2.40 to 2.41 Å."}, "E": {"r2SCAN_energy_eV": 0.13, "is": "K 0.9 Å from a site of Ga, with a displaced Ga atom 2.6 Å from it. Nearest to the guest are 3 O at 2.21 to 2.32 Å, 3 O at 2.53 to 2.62 Å and 1 Ga at 2.58 Å."}}, "hops": [{"hop": 1, "between": ["C", "B"], "largest_moves": "Ga by 1.1 Å and K by 0.6 Å", "r2SCAN_energies_along_it_eV": [0.08, 0.18, 0.39, 0.17, 0.05], "is_the_highest": true}, {"hop": 2, "between": ["B", "B"], "largest_moves": "K by 2.0 Å", "r2SCAN_energies_along_it_eV": [0.05, 0.16, 0.3, 0.35, 0.35, 0.19, 0.05]}], "a_sequence_of_hops_that_repeats": [1, 1, 2], "at_the_highest_saddle": "Nearest to the guest are 5 O at 2.19 to 2.59 Å and 2 Ga at 2.60 Å.", "r2SCAN_top_of_the_lowest_path_found_that_passes_through_A_as_relaxed_eV": 2.02}, "r2SCAN_as_relaxed_by_sites_in_the_supercell_eV": {"90": 0.43, "240": 0.39, "90, for the larger cell's form and saddle": 0.47}, "structures": {"about": "The cells are the host's r²SCAN ones. The atoms are those within 4.5 Å of the guest, in Å from it, as r²SCAN relaxed them. The saddle needn't lie beside the lowest form.", "space_group": "C2/m (12)", "conventional_cell_ang": [[12.255, 0.0, 0.0], [0.0, 3.039, 0.0], [-1.386, 0.0, 5.64]], "supercell_ang": [[13.641, 0.0, -5.64], [-2.772, 9.117, 11.281], [-2.772, -9.117, 11.281]], "lowest_form": ["K 0.00 0.00 0.00", "O -1.81 0.00 -1.28", "O 0.55 -1.89 1.25", "O 0.55 1.89 1.25", "O 1.17 1.54 -1.68", "O 1.17 -1.54 -1.68", "O -1.73 0.00 1.95", "Ga 2.21 0.00 -1.52", "O 2.70 0.00 0.29", "Ga -0.86 -1.59 2.41", "Ga -0.86 1.59 2.41", "Ga 0.68 3.05 -0.33", "Ga 0.68 -3.05 -0.33", "Ga -2.49 1.62 -1.12", "Ga -2.49 -1.62 -1.12", "O -1.24 2.97 -0.75", "O -1.24 -2.97 -0.75", "Ga 2.36 1.59 1.79", "Ga 2.36 -1.59 1.79", "O 2.05 0.00 2.85", "O -0.47 0.00 -3.66", "Ga 0.50 -1.55 -3.42", "Ga 0.49 1.55 -3.42", "O -3.61 1.56 0.35", "O -3.61 -1.56 0.35", "O 2.61 -3.02 0.30", "O 2.61 3.02 0.30", "Ga -3.72 0.00 1.71", "O -1.85 3.08 2.06", "O -1.85 -3.08 2.06", "O -2.89 1.65 -2.91", "O -2.89 -1.65 -2.91", "O -0.35 1.52 4.15", "O -0.35 -1.52 4.15", "O 3.45 0.00 -2.82"], "highest_saddle": ["K 0.00 0.00 0.00", "O -2.17 -0.24 0.14", "O 1.42 1.38 -1.12", "O 1.20 -1.77 -1.06", "O 0.15 1.32 2.02", "O 0.13 -1.73 1.92", "Ga 1.62 -1.89 0.77", "Ga 2.12 1.39 0.59", "O 2.52 -0.31 1.08", "Ga -2.15 -0.23 -1.75", "Ga -1.95 1.37 1.45", "Ga 1.52 -0.23 -2.36", "O -0.53 -0.20 -2.77", "Ga -1.95 -1.79 1.37", "O -1.45 2.76 0.17", "O -1.95 -0.22 2.72", "Ga 0.00 -0.17 3.37", "O -1.46 -3.23 0.16", "Ga -1.87 2.83 -1.61", "O -2.93 1.38 -1.98", "O 3.37 -0.24 -1.95", "Ga 1.44 2.89 -2.28", "O -2.93 -1.83 -2.00", "O -0.49 2.80 -2.88", "O 2.54 3.01 1.13", "Ga -1.87 -3.28 -1.62", "O 1.55 1.29 -3.67", "Ga 1.40 -3.28 -2.23", "O -3.82 1.39 1.13", "O 1.90 -0.21 3.76", "O 1.54 -1.72 -3.65", "O 2.54 -3.39 1.03", "O -0.51 -3.23 -2.89", "Ga 0.00 2.78 3.37", "O -3.83 -1.83 1.14", "O -1.96 2.84 2.74"]}, "warnings_in_any_run_including_those_set_aside": {"cutoff_below_recommended": "The cutoff of 420 eV is below the recommended 500 eV.", "neb_end_point": "The last end point is at least 0.302 eV higher than another geometry on the same side of the energy maximum, so the barrier from this end point is underestimated.", "barrier_in_doubt": "The path is highest at an end point, so it has no barrier, to the accuracy of force_tolerance.", "lost_moment": "An atom or the cell lost its initial magnetic moment."}, "run_times": ["a first look at one charge, with several r²SCAN relaxations side by side, in our DFT code (91 atoms): 188 s on 16 vCPUs (AMD EPYC).", "a stretch of the search, which is many r²SCAN relaxations and elastic bands, in our DFT code, 6 runs (91 to 241 atoms): 1,245 to 6,261 s each on 16 vCPUs (AMD EPYC).", "r²SCAN single point, in our DFT code, 2 runs (91 atoms): 17 to 20 s each on 16 vCPUs (AMD EPYC).", "r²SCAN single point, at the higher cutoff and on the finer mesh, in our DFT code, 6 runs (241 atoms): 251 to 405 s each on 16 vCPUs (AMD EPYC).", "relaxations in r²SCAN and then in HSE06, in our DFT code, 3 runs (91 atoms): 80 to 117 s each on 16 vCPUs (AMD EPYC).", "elastic bands in r²SCAN and then in HSE06, with their ends' relaxations, in our DFT code, 3 runs (91 atoms): 365 to 414 s each on 16 vCPUs (AMD EPYC).", "HSE06 single point, in our DFT code (91 atoms): 67 s on 16 vCPUs (AMD EPYC).", "r²SCAN single points that test a closed shell against spin-polarised states, in our DFT code, 3 runs (91 to 241 atoms): 49 to 294 s each on 16 vCPUs (AMD EPYC)."]}